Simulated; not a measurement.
{"formula": "Nb3SeI6Br", "space_group": "P3m1", "property": "relaxed structure and formation energy", "method": {"name": "r²SCAN+rVV10", "program": "our DFT code", "known_error": "On layered crystals in our tests, it missed measured formation enthalpies by 0.08 eV per atom and volumes by 1.9% on average. Its competing phases and elements may have used any of our builds. Put on one zero, their energies agreed within 0.13 meV per atom in nine of ten, but about one magnetic run in fifty ended in another state."}, "notes": ["A learned potential took the relaxation's first steps, and DFT finished it. No distortion of lower symmetry was looked for, except any that an order of spins or orbitals brings, so the crystal may be unstable against one.", "The values with spin–orbit coupling rest on a further run, with no atom moved. All the others leave it out. In our tests on six compounds, our DFT code and VASP differed by 0.01 eV per atom on average in the coupling's effect on the formation energy.", "The hull is built from a list of measured and predicted phases of these elements, in the same method. Most of those were relaxed by a learned potential and then loosely by DFT, which in a few left the potential's cell as it was.", "In our tests the cohesive energies of 22 transition metals missed by 0.4 eV per atom on average, and a compound carries its elements' errors in proportion.", "A label such as I1 counts that element's sites, in the structure's order.", "The formation energy is relative to bcc Nb, trigonal Se, solid I₂ and solid Br₂.", "Our list of phases has no other structure of this formula, so none was compared."], "caution": "Some of these results are doubtful; see the notes after them.", "structure": {"cell": {"a": 7.543, "c": 6.834}, "sites": [["Nb", "3d", 0.1321, 0.8679, 0], ["Se", "1a", 0, 0, 0.2701], ["I", "3d", 0.502, 0.498, 0.2308], ["I", "3d", 0.8304, 0.1696, 0.7284], ["Br", "1b", "1/3", "2/3", 0.811]], "relaxed_in": "r²SCAN+rVV10", "before_relaxation": {"source": "a calculated one, made by putting other elements into a structure from the Materials Project or the Crystallography Open Database and relaxing it with the learned potential PET-OMat", "space_group": "P3m1", "cell": {"a": 7.608, "c": 7.409}, "sites": [["Nb", "3d", 0.133, 0.867, 0], ["Se", "1a", 0, 0, 0.2503], ["I", "3d", 0.5025, 0.4975, 0.2119], ["I", "3d", 0.833, 0.167, 0.7456], ["Br", "1b", "1/3", "2/3", 0.8246]]}}, "values": {"formation_energy_eV_per_atom": -0.782, "energy_above_hull_meV_per_atom": 18, "cohesive_energy_eV_per_atom": 3.8, "band_gap_eV": 0.63, "gap_is_direct": true, "least_direct_gap_eV": 0.63, "density_g_per_cm3": 5.91, "volume_Å3_per_atom": 30.61, "magnetic_order": "none", "formation_energy_with_spin_orbit_eV_per_atom": -0.771, "band_gap_with_spin_orbit_eV": 0.57, "least_direct_gap_with_spin_orbit_eV": 0.57, "dimensions_of_bonding": 2, "is_polar": true, "nearest_neighbours_Å": {"Nb–Se": 2.53, "Nb–I": 2.74, "Nb–Br": 2.93}, "neighbours": {"Nb": "1 Se at 2.53 Å, 4 I (2 at 2.74 and 2 at 2.91 Å), 1 Br at 2.93 Å and 2 Nb at 2.99 Å [NbSeI₄Br octahedron, angles 77 to 110°]", "Se": "3 Nb at 2.53 Å", "I1": "2 Nb at 2.91 Å (103° apart)", "I2": "2 Nb at 2.74 Å (66° apart)", "Br": "3 Nb at 2.93 Å"}, "lowest_mixture_of_other_formulas": [{"formula": "Nb3SeI7", "space_group": "P3m1", "share_of_atoms": 0.857, "formation_energy_eV_per_atom": -0.741, "structure_is_by_analogy": true}, {"formula": "Nb3SeBr7", "space_group": "P3m1", "share_of_atoms": 0.143, "formation_energy_eV_per_atom": -1.156, "structure_is_by_analogy": true}], "energy_above_that_mixture_meV_per_atom": 18}, "notes_on_the_results": {"notes": ["With a gap as narrow as this crystal's, r²SCAN+rVV10 can put the wrong valley lowest, as it does in Ge.", "Through its 1 Se, 4 I and 1 Br, Nb shares edges with 4 Nb.", "The strongest bonds, judged by their lengths, form layers, and the shortest contact between those is Se–I at 3.84 Å.", "No lower state came from starting with parallel or opposed spins.", "The band gap is direct, at Γ.", "At its size, the gap in r²SCAN+rVV10 is typically 20 to 40% too narrow, by our tests, and can be under half the real one."]}, "run_times": {"relaxation_and_ground_state": ["The learned potential PET-MAD, first guess at the structure, which DFT may not use (11 atoms): 11 s on 4 vCPUs (AMD EPYC).", "Our DFT code, r²SCAN+rVV10 single point, 4 runs (11 atoms): from 12 s (48 k-points) to 43 s (36 k-points, spin-polarised) on 4 vCPUs (Intel Xeon), summing to 96 s.", "Our DFT code, r²SCAN+rVV10 single point (11 atoms, 48 k-points, spin-polarised, light settings): 14 s on 16 vCPUs (Intel Xeon).", "Our DFT code, r²SCAN+rVV10 relaxation, 2 runs (11 atoms): 15 s (150 k-points, 2 steps) and 17 s (4×4×4 k-mesh, 8 steps) on 16 vCPUs (Intel Xeon).", "Our DFT code, r²SCAN+rVV10 single point with band energies (11 atoms, 80 k-points, bands at 51 k-points): 14 s on 16 vCPUs (Intel Xeon).", "Our DFT code, r²SCAN+rVV10 single point with band energies (11 atoms, 80 k-points, bands at 10 k-points): 21 s on 4 vCPUs (Intel Xeon).", "Our DFT code, r²SCAN+rVV10+SOC single point with band energies (11 atoms, 48 k-points, bands at 9 k-points): 27 s on 16 vCPUs (Intel Xeon).", "Together these used 32 vCPU-minutes."]}}